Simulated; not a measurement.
{"formula": "CsTl2IrBr8", "space_group": "P2/m", "property": "relaxed structure and formation energy", "method": {"name": "r²SCAN+rVV10", "program": "Our DFT code, and our DFT code for spin–orbit coupling, in r²SCAN's locally collinear form"}, "notes": ["The values with spin–orbit coupling rest on a further run, with no atom moved and the spins started along c. All the others leave it out. In our tests on six compounds, our DFT code and VASP differed by 0.01 eV per atom on average in the coupling's effect on the formation energy.", "The hull is built from a list of measured and predicted phases of these elements, in the same method. Most of those were relaxed by a learned potential and then loosely by DFT, which in a few left the potential's cell as it was.", "In our tests the cohesive energies of 22 transition metals missed by 0.4 eV per atom on average, and a compound carries its elements' errors in proportion.", "Without spin–orbit coupling, which lowers free atoms of Tl, Pb, Bi and Po, the cohesive energy is too high.", "The states at the Fermi level are averaged over about 0.1 eV.", "A label such as Br1 counts that element's sites, in the structure's order.", "The formation energy is relative to bcc Cs, hcp Tl, fcc Ir and solid Br₂.", "Our list of phases has no other structure of this formula, so none was compared.", "Without a U, r²SCAN+rVV10 can turn an insulating oxide or halide with moments into a metal.", "The magnetic orders were compared without spin–orbit coupling, which is strong on Ir, and can change which is lowest.", "r²SCAN+rVV10 can give a metal moments that are too large, or that the real one lacks, and can choose the wrong order."], "caution": "Some of these results are doubtful; see the notes after them.", "structure": {"cell": {"a": 5.902, "b": 7.061, "c": 9.376, "beta": 106.5}, "sites": [["Cs", "1a", 0, 0, 0], ["Tl", "2n", 0.3266, 0.5, 0.6801], ["Ir", "1c", 0, 0, 0.5], ["Br", "2m", 0.3542, 0, 0.7222], ["Br", "2n", 0.2477, 0.5, 0.0049], ["Br", "4o", 0.1675, 0.2467, 0.3725]], "relaxed_in": "r²SCAN+rVV10", "before_relaxation": {"source": "a calculated one from the Alexandria database", "space_group": "P-1", "cell": {"a": 6.061, "b": 7.294, "c": 9.781, "alpha": 89.87, "beta": 74.2, "gamma": 89.53}, "sites": [["Cs", "1a", 0, 0, 0], ["Tl", "2i", 0.3063, 0.4954, 0.3172], ["Ir", "1b", 0, 0, 0.5], ["Br", "2i", 0.167, 0.2413, 0.6217], ["Br", "2i", 0.1708, 0.7556, 0.6195], ["Br", "2i", 0.2494, 0.4997, 0.9946], ["Br", "2i", 0.3418, 0.0011, 0.288]]}}, "values": {"formation_energy_eV_per_atom": -0.801, "energy_above_hull_meV_per_atom": 62, "cohesive_energy_eV_per_atom": 2.88, "band_gap_eV": 0.0, "states_at_fermi_level_per_eV_per_atom": 0.41, "unenhanced_sommerfeld_coefficient_mJ_per_K2_per_mol_of_atoms": 0.98, "density_g_per_cm3": 6.09, "volume_Å3_per_atom": 31.22, "magnetic_order": "ferromagnetic", "kind_of_order_is_decided_in_this_method": false, "net_moment_μB_per_formula_unit": 0.99, "formation_energy_with_spin_orbit_eV_per_atom": -0.785, "band_gap_with_spin_orbit_eV": 0.0, "states_at_fermi_level_with_spin_orbit_per_eV_per_atom": 0.29, "dimensions_of_bonding": 3, "is_polar": false, "nearest_neighbours_Å": {"Ir–Br": 2.47, "Br–Br": 2.9, "Tl–Br": 3.21, "Cs–Br": 3.77}, "neighbours": {"Cs": "12 Br (6 at 3.77, 4 at 3.82 and 2 at 3.96 Å) [distorted CsBr₁₂ icosahedron]", "Tl": "10 Br at 3.21 to 3.63 Å", "Ir": "6 Br (4 at 2.47 and 2 at 2.50 Å) [IrBr₆ octahedron]", "Br1": "1 Ir at 2.50 Å, 2 Tl at 3.55 Å and 2 Cs at 3.77 and 3.96 Å", "Br2": "2 Br at 2.90 and 3.01 Å, 2 Tl at 3.21 and 3.29 Å and 2 Cs at 3.82 Å", "Br3": "1 Ir at 2.47 Å, 3 Tl (1 at 3.30, 1 at 3.34 and 1 at 3.63 Å) and 1 Cs at 3.77 Å"}, "lowest_mixture_of_other_formulas": [{"formula": "Tl2IrBr6", "space_group": "P4/mnc", "share_of_atoms": 0.5, "formation_energy_eV_per_atom": -0.638, "structure_is_by_analogy": true}, {"formula": "Cs3Tl2Br9", "space_group": "R-3c", "share_of_atoms": 0.389, "formation_energy_eV_per_atom": -1.289, "structure_is_by_analogy": true}, {"formula": "IrBr3", "space_group": "C2/m", "share_of_atoms": 0.111, "formation_energy_eV_per_atom": -0.386, "structure_is_from": "the Materials Project"}], "energy_above_that_mixture_meV_per_atom": 62}, "notes_on_the_results": {"notes": ["DFT reaches this structure both by itself and after a learned potential has taken the relaxation's first steps. No distortion of lower symmetry was looked for, except any that an order of spins or orbitals brings, so the crystal may be unstable against one.", "The crystal's relaxation began in space group P-1 with 12 atoms in the primitive cell, and ended within 0.03 Å of the higher symmetry of space group P2/m.", "Through its 10 Br, Tl shares faces with 2 Tl and 2 Ir, edges with 3 Tl, and corners with 2 Tl and 2 Ir. Through its 6 Br, Ir shares faces with 4 Tl, and corners with 4 Tl. That count leaves out Cs.", "The magnetic order is undecided, since the lowest states are too close to rank with confidence.", "Spin–orbit coupling takes its largest spin moment from 0.36 to 0.04 μB.", "With spin–orbit coupling, Ir's spin density can point many ways within each atom, and r²SCAN has no unique form for that. The run with it takes the locally collinear form, which follows the spin's direction at each point. The gap and Ir's spin can depend strongly on that choice, and on the code. The projected form, which is our DFT code's default and takes only the spin along one axis, tends to give narrower gaps, and the multicollinear form wider ones. None is known to be the most accurate. We haven't tested this form's energies or densities of states against another code."], "on_the_method": {"known_error": "On compounds with a large volume per atom in our tests, it missed measured formation enthalpies by 0.06 eV per atom and volumes by 1.7% on average. Its competing phases and elements may have used any of our builds. Put on one zero, their energies agreed within 0.13 meV per atom in nine of ten, but about one magnetic run in fifty ended in another state."}}, "run_times": {"relaxation_and_ground_state": ["The learned potential PET-MAD, first guess at the structure, which DFT may not use (12 atoms): 13 s on 4 vCPUs (Intel Xeon).", "Our DFT code, r²SCAN+rVV10 single point, 17 runs: from 4 s (12 atoms, 24 k-points, spin-polarised) to 40 s (24 atoms, 45 k-points, spin-polarised, light settings) on 16 vCPUs, summing to 5.7 min.", "Our DFT code, r²SCAN+rVV10 relaxation, 8 runs: from 15 s (12 atoms, 120 k-points, 7 steps) to 3.1 min (24 atoms, 160 k-points, spin-polarised, 5 steps) on 16 vCPUs, summing to 9.6 min.", "Our DFT code, r²SCAN+rVV10 single point with band energies (12 atoms, 320 k-points, bands at 334 k-points, spin-polarised): 82 s on 16 vCPUs (Intel Xeon).", "Our DFT code, r²SCAN+rVV10 single point (12 atoms, 60 k-points, with the density of states on a finer mesh, spin-polarised): 77 s on 16 vCPUs (Intel Xeon).", "Our DFT code, r²SCAN+rVV10+SOC single point (12 atoms, 60 k-points, with the density of states on a finer mesh): 4.5 min on 16 vCPUs (Intel Xeon).", "Together these used 6.0 vCPU-hours."]}}